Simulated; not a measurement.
{"formula": "Ba2RhZn4", "space_group": "I4/mmm", "property": "orbital make-up of the electronic states", "method": {"name": "r²SCAN, with Löwdin's projections of the states", "program": "our DFT code", "known_error": "In our tests on 61 crystals, our DFT code and VASP agreed within 0.05 eV on a centre and 1 point on a share nine times in ten, but another choice of orbitals often changes a share by 10 to 60% of itself, and typically moves a centre by 0.1 eV, or by 0.3 for an early metal's d and 0.7 for a metal's p."}, "notes": ["Our DFT code projects the states on free atoms' orbitals, made orthogonal by Löwdin's method, and our own script averages over energy, so counts and shares are approximate.", "A shell's centre is the mean energy of the middle 80% of its filled states, over all its element's atoms, and its marks are the means around their 10% and 90% points. Its count includes its share of the bonds, so a formally empty shell has one too.", "In our tests against measurement (in arXiv:1505.05245 and arXiv:2007.11150), r²SCAN put the d states of Zn and Cd 1.6 to 3.2 eV too high.", "Energies are from the Fermi level, and states are counted down to −12 eV, or −17 for Ba 5p and Zn 3d. A shell may have gaps between its marks, so its centre is a mean and needn't be a level. Weight in a distant band can pull a mark far out, and the centre too.", "Densities of states are of both spins, and are converged to about 5%, except beside narrow peaks and in dips. Those at the Fermi level are averaged over about 0.1 eV, so beside a steep edge they take in its tail.", "The rest of the states lies in shells that aren't named, such as most elements' outer s, or in no orbital, as between the atoms. Most metals' empty p shells aren't projected on, so their neighbours' counts and shares take in part of that weight.", "The empty d shell of Ba is projected on for the shares, and not for the counts.", "The d shell of Ba is wide enough to take in part of the neighbours' states, so its weight at the Fermi level can be too high.", "These states are calculated without spin–orbit coupling, which would split Ba 5p."], "values": {"filled_shells": {"Ba 5p": {"electrons_per_atom": 6.0, "centre_eV": -14.35, "lower_mark_eV": -14.4, "upper_mark_eV": -14.3}, "Rh 4d": {"electrons_per_atom": 9.0, "centre_eV": -2.55, "lower_mark_eV": -4.5, "upper_mark_eV": -1.6}, "Zn 3d": {"electrons_per_atom": 10.0, "centre_eV": -7.22, "lower_mark_eV": -7.4, "upper_mark_eV": -7.0}}, "states_at_the_fermi_level_per_eV_per_atom": 0.63, "mean_states_per_eV_per_atom_in_ranges_from_the_fermi_level": {"−1.5 to 0 eV": 0.41, "−0.3 to 0 eV": 0.61, "0 to 0.3 eV": 0.66, "0 to 1.5 eV": 0.71}, "shares_at_the_fermi_level_percent": {"Ba 5d": 56, "Rh 4d": 5, "Zn 3d": 1, "the rest": 38}, "states_at_the_fermi_level_per_eV_per_atom_of_its_element": {"Ba 5d": 1.23, "Rh 4d": 0.22, "Zn 3d": 0.007}}, "structure": {"cell": {"a": 4.888, "c": 16.742}, "sites": [["Ba", "4e", 0, 0, 0.3558], ["Rh", "2a", 0, 0, 0], ["Zn", "4c", 0, 0.5, 0], ["Zn", "4e", 0, 0, 0.1416]], "relaxed_in": "r²SCAN", "starting_structure": "a calculated one from the Alexandria database"}, "ground_state": {"method": "r²SCAN", "program": "our DFT code", "energy_above_hull_meV_per_atom": 85, "magnetic_order": "none"}, "notes_on_the_results": {"notes": ["Within 1.5 eV of the Fermi level the density of states, per eV and atom and averaged over about 0.1 eV, is highest (1.08) at +0.40 eV. It stays above half of that from −0.28 to +0.78 eV. Within 1.5 eV of the Fermi level it is lowest (0.24) at −1.05 eV."]}, "run_times": {"this_property": ["Our DFT code, r²SCAN single point with density of states, 2 runs (7 atoms, 8×8×8 k-mesh, 14×14×14 k-mesh for the density of states): 12 to 23 s each on 16 vCPUs.", "Of these, the runs added for the analysis of the shells (methods run: r²SCAN) used 6.1 vCPU-minutes.", "Of these, the runs added for the analysis of the Fermi level (methods run: r²SCAN) used 3.2 vCPU-minutes.", "A calculation may also rest on runs that weren't added for it."]}}